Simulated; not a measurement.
{"property": "how strain changes a hop's barrier", "host": "zinc-blende ZnTe", "formula": "ZnTe", "defect": "an interstitial O", "symbol": "O_i", "method": "Plane-wave PAW DFT, in a supercell of 256 sites with one k-point away from Γ, Gaussian smearing of 0.01 eV and no symmetry, at 0 K and without vibrations, dispersion or spin–orbit coupling. The starts are the lowest form and the highest saddle of the lowest path for long-range travel that a search with elastic bands had found in r²SCAN, without strain and with an older build. r²SCAN relaxed the atoms to 0.005 eV/Å without strain, and to 0.01 at each strain of the series. The saddle, to twice those forces, came from a minimum-mode search that tested its curvature and order once but not its ends, and was mostly followed by relaxations across that mode and our own Newton steps along it. HSE06 and PBEsol each moved the atoms again, without strain. Each method has its own lattice and elastic constants, and its cutoff's middle is 570 eV in r²SCAN, 510 eV in HSE06 and 510 eV in PBEsol. Each relaxed cell was searched for lower electronic states. A strained one starts from the unstrained structure and magnetic order, so another form may come lower under strain. Dipoles come from the stress less the perfect supercell's, averaged over the defect's own symmetry.", "known_error": "This kind missed its check against measurements. The main methods missed five measured migration volumes, all small, by 93% of their mean size on average. Only one was in a host with a gap, germanium, where r²SCAN has the right sign but over twice the size. No saddle's anisotropy was checked. A migration volume can depend on the supercell's size, mostly in oxides and Ge. In r²SCAN a larger supercell changed 13 of 77 migration volumes by over 10% and 0.5 Å³, with a median of 19% among those. Ten of them were among the 32 in oxides, and two among the five in Ge.", "definitions": "Strain and stress are positive in tension. The conventional cell's a lies along x and its b in the plane of x and y, and tensors are listed as xx, yy, zz, yz, xz and xy. The elastic dipole is minus the formation energy's slope in the strain, with the atoms' chemical potentials fixed. The relaxation volume is that energy's slope in the pressure, where 1 Å³ is 6.24 meV/GPa. It's the crystal's change of volume at a fixed number of sites. An atom's listed neighbours are only its nearest, and may leave out bonds that are over about a tenth longer. The barrier is the saddle's energy over the lowest form's, which needn't lie beside it, and leaves out the defect's formation. The migration dipole is the saddle's less the mean over the lowest form's orientations, and a positive migration volume means that pressure raises the barrier. Under biaxial strain the crystal is a film on the named plane with a free face, and under uniaxial stress a bar along the named direction with free sides, both by linear elasticity. Slopes are for the printed orientation under each equivalent plane or direction. The series takes at each sign the one that lowers the energy most, as if the defect could turn, and does so for the form and the saddle separately, so it gives the easiest copy of this hop, which needn't be enough for long-range travel. The barrier's slopes hold only while a strain splits the lowest form's orientations by less than kT.", "notes": ["This charge needn't be the stable one at a given Fermi level.", "At a biaxial strain of +1% in r²SCAN, the lowest form may have changed its form, as an atom moved 0.35 Å.", "At a biaxial strain of +2% in r²SCAN, the lowest form may have changed its form, as an atom moved 0.70 Å."], "host_crystal": {"space_group": "F-43m", "a_b_c_Å": {"r²SCAN": [6.114, 6.114, 6.114], "HSE06": [6.146, 6.146, 6.146], "PBEsol": [6.066, 6.066, 6.066]}, "volume_per_atom_Å3": {"r²SCAN": 28.57, "HSE06": 29.02, "PBEsol": 27.9}, "bulk_modulus_GPa": {"r²SCAN": 50, "HSE06": 48, "PBEsol": 50}, "elastic_constants_in_r²SCAN_GPa": {"C11": 72, "C12": 39, "C44": 34}, "band_gap_eV": {"r²SCAN": 1.8, "HSE06": 2.16, "PBEsol": 1.24}, "gap_under_pressure_meV_per_GPa": {"r²SCAN": 100.9, "HSE06": 109.3, "PBEsol": 94.1}}, "lowest_form": {"charge": 0, "net_spin_μB": 0, "structure_in_r²SCAN": {"point_group_within_0.04_Å": "m", "in_words": "One O lies between the sites, with 1 Zn at 1.87 Å and 1 Te at 1.91 Å. The host's other largest moves are Te by 0.52 Å and Zn by 0.34 Å.", "nearest_atoms_Å": ["O 0.00 0.00 0.00", "Zn -0.70 -1.59 0.70", "Te 1.32 0.44 -1.31"]}, "Bader_charges_and_volumes_in_r²SCAN": "O -1.19 e and 17.5 Å³; the perfect host's Te -0.61 e and 40.1 Å³; the perfect host's Zn +0.61 e and 17.0 Å³", "elastic_dipole_eV": {"r²SCAN": [4.0, 4.5, 4.0, -2.2, -1.9, 2.2], "HSE06": [4.1, 4.6, 4.1, -2.2, -1.8, 2.2], "PBEsol": [3.8, 4.4, 3.8, -2.1, -1.6, 2.1]}, "relaxation_volume_Å3": {"r²SCAN": 13.5, "HSE06": 14.4, "PBEsol": 12.7}}, "saddle": {"charge": 0, "net_spin_μB": 0, "structure_in_r²SCAN": {"point_group_within_0.04_Å": "mm2", "in_words": "One O lies between the sites, with 1 Zn at 1.87 Å. The host's other largest moves are Zn by 0.46 Å.", "nearest_atoms_Å": ["O 0.00 0.00 0.00", "Zn 0.00 -1.87 0.00"]}, "Bader_charges_and_volumes_in_r²SCAN": "O -1.02 e and 15.8 Å³", "elastic_dipole_eV": {"r²SCAN": [3.1, 5.5, 3.1, 0.0, -0.4, 0.0], "HSE06": [3.0, 5.6, 3.0, 0.0, -0.2, 0.0], "PBEsol": [3.1, 5.5, 3.1, 0.0, -0.3, 0.0]}, "relaxation_volume_Å3": {"r²SCAN": 12.7, "HSE06": 13.0, "PBEsol": 12.6}}, "hop": {"largest_moves_between_its_ends": "O by (-0.9, 0.0, 1.0) Å", "barrier_eV": {"r²SCAN": 0.86, "HSE06": 1.01, "PBEsol": 0.68}, "migration_dipole_eV": {"r²SCAN": [-1.1, 1.3, -1.1, 0.0, -0.4, 0.0], "HSE06": [-1.3, 1.3, -1.3, 0.0, -0.2, 0.0], "PBEsol": [-0.8, 1.6, -0.8, 0.0, -0.3, 0.0]}, "migration_volume_Å3": {"r²SCAN": -0.8, "HSE06": -1.5, "PBEsol": -0.1}, "slopes_of_the_barrier": {"meV_per_%_of_biaxial_strain": {"(0 0 1), (1 0 0)": {"r²SCAN": -14, "HSE06": -14, "PBEsol": -17}, "(0 1 0)": {"r²SCAN": 36, "HSE06": 41, "PBEsol": 34}}, "meV_per_%_of_strain_under_uniaxial_stress": {"[1 1 0], [1 -1 0], [0 1 1], [0 1 -1]": {"r²SCAN": -7, "HSE06": -7, "PBEsol": -8}, "[1 0 -1]": {"r²SCAN": 14, "HSE06": 18, "PBEsol": 14}, "[1 0 1]": {"r²SCAN": 22, "HSE06": 22, "PBEsol": 20}}}, "classical_rates_with_an_assumed_prefactor_of_1e13_per_s": {"at_400_°C": {"log10_of_hops_per_s": {"r²SCAN": 6.5, "HSE06": 5.4, "PBEsol": 7.9}, "factor_at_1_GPa_of_pressure": {"r²SCAN": 1.1, "HSE06": 1.2, "PBEsol": 1.0}, "range_of_the_methods_in_decades": 2.5}}}, "agreement_of_the_methods": "Each of the defect's volumes and slopes has 3 methods. Of the 8 that aren't close to zero, they agree on every sign, and their range is a median 14% of the largest size.", "series_in_r²SCAN": {"hydrostatic_pressure": {"volume_change_%": [-1.5, 0.0, 1.5], "pressure_GPa": [0.77, 0.0, -0.72], "lowest_form": {"change_in_formation_energy_meV": [63, 0, -62], "mean_distance_from_O_to_its_1_nearest_Zn_Å": [1.872, 1.873, 1.874]}, "saddle": {"change_in_formation_energy_meV": [60, 0, -58], "mean_distance_from_O_to_its_1_nearest_Zn_Å": [1.869, 1.87, 1.872]}, "barrier_eV": [0.861, 0.865, 0.869]}, "biaxial_strain_on_(0 0 1)_unless_another_is_named": {"strain_%": [-2.0, -1.0, 0.0, 1.0, 2.0], "stress_GPa": [-1.47, -0.71, 0.0, 0.66, 1.27], "volume_change_per_unit_strain": 0.91, "lowest_form": {"plane": ["(0 1 0)", "(0 1 0)", null, "(0 0 1)", "(0 0 1)"], "change_in_formation_energy_meV": [63, 32, 0, -45, -95], "mean_distance_from_O_to_its_1_nearest_Zn_Å": [1.873, 1.873, 1.873, 1.875, 1.878]}, "saddle": {"plane": ["(0 1 0)", "(0 1 0)", null, "(0 0 1)", "(0 0 1)"], "change_in_formation_energy_meV": [6, 3, 0, -54, -109], "mean_distance_from_O_to_its_1_nearest_Zn_Å": [1.869, 1.87, 1.87, 1.872, 1.873]}, "barrier_eV": [0.808, 0.836, 0.865, 0.856, 0.85]}, "uniaxial_stress_along_[1 1 0]_unless_another_is_named": {"strain_%": [-1.0, 0.0, 1.0], "stress_GPa": [-0.7, 0.0, 0.66], "volume_change_per_unit_strain": 0.45, "lowest_form": {"direction": ["[1 0 1]", null, "[1 1 0]"], "change_in_formation_energy_meV": [-4, 0, -44], "mean_distance_from_O_to_its_1_nearest_Zn_Å": [1.872, 1.873, 1.874]}, "saddle": {"direction": ["[1 0 1]", null, "[1 1 0]"], "change_in_formation_energy_meV": [-3, 0, -27], "mean_distance_from_O_to_its_1_nearest_Zn_Å": [1.869, 1.87, 1.871]}, "barrier_eV": [0.866, 0.865, 0.881]}}, "run_times": ["r²SCAN relaxation and search for lower states of the perfect supercell, in the DFT code (256 atoms): 479 s on 32 vCPUs (AMD EPYC).", "r²SCAN relaxation and search for lower states, in the DFT code (257 atoms): 1,660 s on 32 vCPUs (AMD EPYC 9755).", "r²SCAN relaxations and searches for lower states under strain of the perfect supercell, in the DFT code, 5 runs (256 atoms): 1,371 to 3,713 s each on 32 vCPUs (AMD EPYC, Intel Xeon).", "r²SCAN relaxations and searches for lower states under strain, in the DFT code, in which at least one calculation stopped for want of memory (257 atoms): 6,143 s on 32 vCPUs (AMD EPYC).", "r²SCAN relaxations and searches for lower states under strain, in the DFT code (257 atoms): 4,807 s on 32 vCPUs (AMD EPYC).", "r²SCAN saddle search and search for lower states, in the DFT code (257 atoms): 4,023 s on 32 vCPUs (AMD EPYC 9755).", "r²SCAN saddle searches and searches for lower states under strain, in the DFT code (257 atoms): 8,226 s on 32 vCPUs (Intel Xeon).", "HSE06 relaxation and search for lower states of the perfect supercell, in the DFT code (256 atoms): 156 s on one H200.", "HSE06 relaxation and search for lower states, in the DFT code (257 atoms): 198 s on one H100.", "HSE06 saddle search and search for lower states, in the DFT code (257 atoms): 188 s on one H100.", "PBEsol relaxation and search for lower states of the perfect supercell, in the DFT code (256 atoms): 416 s on 32 vCPUs (Intel Xeon).", "PBEsol relaxation and search for lower states, in the DFT code (257 atoms): 854 s on 32 vCPUs (AMD EPYC 9755).", "PBEsol saddle search and search for lower states, in the DFT code (257 atoms): 640 s on 32 vCPUs (AMD EPYC 9755)."]}